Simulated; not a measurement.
{"formula": "BaSr2", "space_group": "Cmcm", "property": "magnetic moments under pressure", "method": {"name": "r²SCAN, from cells of slightly less and more volume with the shape and atoms relaxed, at 0 K", "program": "dft", "known_error": "In our tests of r²SCAN on three strongly magnetic metals, the net moment's fall with pressure was within 12% of the measured one in two of them, but three times too small in YFe₂, and in 29 crystals whose d ln m/d ln V was 1 or more, another meta-GGA found no magnetic order in half, and typically differed by a factor of two in the rest."}, "caution": "The crystal's structure or ground state is in some doubt; see the notes after the results.", "values": {"log_moment_slope_with_log_volume": -0.25, "hydrostatic_bulk_modulus_GPa": 10.8}, "structure": {"cell": {"a": 4.402, "b": 22.85, "c": 7.121}, "sites": [["Ba", "4c", 0, 0.1103, 0.25], ["Sr", "4c", 0, 0.4441, 0.25], ["Sr", "4c", 0, 0.7787, 0.25]], "relaxed_in": "r²SCAN", "starting_structure": "a calculated one from the Alexandria database"}, "ground_state": {"method": "r²SCAN", "program": "dft", "energy_above_hull_meV_per_atom": 0, "magnetic_order": "ferromagnetic"}, "notes_on_the_results": {"notes": ["With 2% less and more volume (steps of 0.02 in ln V), and the shape and atoms relaxed, in the same magnetic order, the pressure changes by +0.22 and −0.21 GPa, which is a bulk modulus of 10.8 GPa. Each 1% of volume changes a by 0.32%, b by 0.31% and c by 0.38%.", "The integral of the spin density's size, which is 0.66 μB per atom, changes by +0.47% when squeezed and by −0.51% when stretched, so d ln m/d ln V is −0.25. The net moment changes by +0.002 and −0.002 μB per formula unit.", "The remaining notes are on the crystal's structure and ground state.", "The crystal's relaxation moved far from the starting structure.", "DFT often gives a metal weak moments that the real one lacks, so this one's may not be real."]}, "run_times": {"this_property": ["r²SCAN relaxation in a fixed cell, 6 runs (6 atoms, 288 k-points, spin-polarised): from 33 s (2 steps) to 85 s (1 step) on 16 vCPUs, summing to 5.2 min."]}}